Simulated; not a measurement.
{"formula": "TiNbO4", "space_group": "Cm", "property": "band gap and magnetic moments under pressure", "method": {"name": "r²SCAN+U (U = 1.4 eV on Ti), from cells of slightly less and more volume with the shape and atoms relaxed, at 0 K", "program": "dft", "known_error": "In our tests of r²SCAN on nine mostly stiff crystals without moments, the gap's dE/d ln V was on average 1.0 eV from the measured one and its dE/dP 7 meV per GPa, though a soft crystal's error per GPa can be many times that, and those tests say nothing of a magnet's slopes."}, "notes": ["The remaining notes are on the crystal's structure and ground state.", "r²SCAN+U can choose the wrong magnetic order, or give one to a crystal that really has none.", "A U can give moments to a compound with one d electron that really has none, as it does the metal SrVO₃, and VO₂, whose ions really pair."], "caution": "Some of these results are doubtful; see the notes after them.", "structure": {"cell": {"a": 9.013, "b": 6.693, "c": 7.34, "beta": 114.04}, "sites": [["Ti", "2a", 0, 0, 0], ["Ti", "2a", 0.0253, 0, 0.5323], ["Ti", "2a", 0.3361, 0, 0.8514], ["Nb", "2a", 0.3507, 0, 0.3555], ["Nb", "2a", 0.6659, 0, 0.6626], ["Nb", "2a", 0.68, 0, 0.1699], ["O", "2a", 0.1009, 0, 0.8149], ["O", "2a", 0.2364, 0, 0.544], ["O", "2a", 0.4452, 0, 0.1577], ["O", "2a", 0.5768, 0, 0.8822], ["O", "2a", 0.7672, 0, 0.4767], ["O", "2a", 0.9038, 0, 0.2194], ["O", "4b", -0.0061, 0.2832, 0.5157], ["O", "4b", 0.1651, 0.1996, 0.1744], ["O", "4b", 0.3421, 0.3012, 0.8527]], "relaxed_in": "r²SCAN+U (U = 1.4 eV on Ti)", "starting_structure": "a calculated one from the Alexandria database"}, "values": {"gap_slope_with_pressure_meV_per_GPa": -5.1, "gap_slope_with_log_volume_eV": 1.1, "least_direct_gap_slope_with_log_volume_eV": 0.63, "log_moment_slope_with_log_volume": 0.27, "hydrostatic_bulk_modulus_GPa": 216}, "ground_state": {"method": "r²SCAN+U", "program": "dft", "energy_above_hull_meV_per_atom": 24, "band_gap_eV": 0.15, "magnetic_order": "antiferromagnetic"}, "notes_on_the_results": {"notes": ["With 1% less and more volume (steps of 0.01 in ln V), and the shape and atoms relaxed, in the same magnetic order, the pressure changes by +2.23 and −2.09 GPa, which is a bulk modulus of 216 GPa. Each 1% of volume changes a by 0.35%, b by 0.30% and c by 0.38%, and the angles too.", "The r²SCAN+U gap changes by −10 meV when squeezed and by +12 meV when stretched, so dE/d ln V is 1.10 eV and dE/dP is −5.1 meV per GPa.", "The least direct gap changes by −6 meV when squeezed and by +7 meV when stretched, so its dE/d ln V is 0.63 eV and its dE/dP is −2.9 meV per GPa.", "The integral of the spin density's size, which is 0.06 μB per atom, changes by −0.29% when squeezed and by +0.25% when stretched, so d ln m/d ln V is 0.27.", "A slope of under 1 eV in the volume is within the method's error, so even its sign is unsure.", "The remaining notes are on the crystal's structure and ground state.", "The crystal lies 24 meV per atom above another structure of this formula, one from Alexandria in space group C2/m."]}, "run_times": {"this_property": ["r²SCAN+U relaxation in a fixed cell, 11 runs (36 atoms, 96 k-points, spin-polarised): from 4.5 min (5 steps) to 12 min (9 steps) on 16 vCPUs (AMD EPYC), summing to 83 min.", "r²SCAN+U single point with band energies, 3 runs (36 atoms, 96 k-points, bands at 186 k-points, spin-polarised): 3.2 to 3.9 min each on 16 vCPUs (AMD EPYC), summing to 10 min.", "Together these used 25 vCPU-hours."]}}